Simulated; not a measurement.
{"material": "amorphous Si₅₆C₃₁H₇O₆ at 2.171 g/cm³", "nominal_atomic_percent": {"C": 31.0, "H": 7.0, "O": 6.0, "Si": 56.0}, "how_its_cells_were_made": "Learned potentials (NEPs) cooled 6 melts of about 105 atoms (starting temperature 3100 to 3600 K) at 6.9 to 110 K/ps, at the stated density. Of several coolings of each, the amorphous one of lowest energy was annealed by the learned potential PET-MAD. The amorphous ones were 5 from the NEP fitted to PBEsol. VASP, in r²SCAN+rVV10 without spin, then relaxed each glass's atoms at 0 K. Springs hindered gas molecules from forming while it was hot, and O from bonding to C or H. The density is an input. So fast a quench leaves far more dangling bonds than a real film has, and the composition may really crystallise or unmix.", "remarks": ["Some of these results are doubtful; see the notes after them."], "cell": "Number 5 of 5. One cell's values scatter about the glass's.", "atoms_in_the_cell": {"C": 32, "H": 6, "O": 7, "Si": 58}, "structure": {"method": "A learned potential's quench, last relaxed in r²SCAN+rVV10 by our DFT code.", "cubic_cell_side_angstrom": 11.769, "positions_angstrom": {"C": [[10.42, 5.64, 3.76], [5.71, 4.91, 10.19], [11.4, 5.16, 0.9], [10.35, 2.85, 5.07], [8.56, 7.84, 4.64], [6.48, 3.05, 1.17], [1.31, 1.49, 9.29], [6.83, 2.95, 4.26], [4.12, 11.33, 4.02], [4.17, 2.06, 5.69], [9.49, 3.12, 2.23], [4.11, 2.14, 10.92], [1.4, 1.27, 4.05], [9.39, 7.5, 1.45], [5.63, 6.72, 0.6], [1.39, 2.44, 1.01], [8.47, 4.95, 11.72], [3.47, 3.81, 8.4], [1.71, 4.27, 10.63], [7.3, 2.28, 10.48], [2.53, 11.73, 1.35], [0.86, 4.12, 3.38], [8.43, 4.98, 6.03], [10.5, 2.66, 11.14], [6.53, 2.94, 7.59], [5.73, 7.8, 3.15], [2.2, 9.24, 2.98], [1.26, 3.38, 6.38], [3.78, 2.43, 2.56], [7.59, 5.43, 2.89], [6.78, 0.37, 5.69], [11.06, 0.38, 1.67]], "H": [[10.37, 6.77, 10.72], [6.17, 0.31, 0.44], [8.65, 7.49, 7.45], [5.37, 5.52, 7.27], [9.08, 9.49, 11.29], [8.77, 0.93, 3.69]], "O": [[8.77, 4.22, 9.0], [4.55, 9.73, 1.41], [7.02, 9.17, 0.94], [4.99, 4.85, 2.85], [7.75, 7.44, 10.75], [8.57, 0.88, 0.87], [10.98, 5.18, 6.74]], "Si": [[4.71, 7.89, 4.74], [6.05, 2.1, 5.81], [5.61, 8.5, 1.44], [1.0, 6.47, 1.38], [2.28, 5.25, 9.06], [0.29, 3.67, 11.7], [8.81, 3.52, 10.5], [5.48, 3.23, 2.73], [1.73, 10.67, 11.73], [3.4, 1.36, 4.08], [10.44, 8.54, 4.7], [2.28, 11.35, 9.35], [8.08, 6.83, 6.24], [3.19, 1.64, 0.82], [8.41, 0.31, 6.55], [0.89, 0.1, 5.51], [11.62, 1.27, 10.48], [8.96, 6.67, 3.14], [8.86, 2.41, 3.88], [10.9, 4.34, 2.51], [1.16, 8.85, 1.53], [7.13, 1.43, 0.36], [5.73, 3.23, 11.15], [8.3, 8.45, 0.21], [0.53, 2.85, 4.68], [8.31, 3.7, 7.47], [3.03, 10.77, 5.62], [7.01, 6.02, 11.18], [2.98, 2.9, 6.82], [0.85, 5.17, 6.96], [8.02, 4.13, 1.57], [10.22, 10.98, 2.87], [2.65, 2.81, 9.88], [5.84, 6.27, 5.92], [2.5, 8.67, 4.68], [11.23, 11.17, 11.69], [2.27, 3.61, 2.21], [3.42, 10.47, 2.44], [3.59, 0.68, 7.21], [6.9, 8.83, 4.25], [4.4, 5.96, 11.12], [0.83, 7.28, 5.57], [9.94, 2.12, 6.81], [5.31, 4.13, 8.47], [5.94, 11.0, 4.62], [1.03, 0.93, 2.14], [10.39, 10.85, 5.25], [10.12, 4.71, 5.39], [0.55, 6.0, 3.67], [4.54, 0.65, 9.55], [7.13, 4.73, 4.65], [0.72, 1.74, 7.41], [9.96, 1.76, 1.05], [10.63, 8.76, 2.23], [9.97, 6.11, 0.23], [2.6, 5.08, 0.39], [6.85, 1.41, 8.84], [5.94, 6.12, 2.39]]}}, "density": {"method": "It's an input.", "g_per_cm3": 2.17}, "pressure": {"method": "The static pressure at that density, in r²SCAN+rVV10 by our DFT code.", "known_error": "It was within 1.5 GPa of VASP's in 19 films. It depends on the quench, and isn't a prediction of a deposited film's stress.", "gpa": -5.7}, "thermal_conductivity": {"method": "Calculated by the harmonic theory of Allen and Feldman, in r²SCAN+rVV10 without spin, by our plane-wave PAW DFT code. That relaxed the cell's atoms again at its volume, to 0.003 eV/Å, and found its force constants by perturbation theory, at 500 eV and the k-point (¼, ¼, ¼). They were interpolated to 4×4×4 wavevectors. The long-ranged forces of the Born charges are left out in this cell, where the filled and empty levels at that k-point, which may be a defect's, lie within 0.5 eV, and the levels there are smeared by 0.05 eV. A mode's diffusivity sums its couplings to the others by the heat flux, and we gave that sum's delta function a Gaussian's standard deviation of 1.4 meV, which is four spacings of the lower half of the modes. The modes have Bose–Einstein statistics, and the structure is frozen at every temperature. Anharmonicity, the long free paths of sound waves, any electrons' heat and a film's interfaces are left out.", "known_error": "It failed its check, and can read far too low. For 17 films of silicon nitride, silicon and carbon at room temperature, it gave a median 0.7 of the measured value, and 0.4 to 1.0 for eight in ten. It told them apart no better than one constant does. Hydrogenated silicon came out at a third of the measured value, and a bulk diamond-like carbon at under a tenth. Three carbon films read 0.8 to 1.5 at room temperature, and 0.4 to 0.9 at 100 K.", "cautions": ["Some of these results are doubtful; see the notes after them."], "at_300_k_w_per_m_k": 0.66, "along_x_y_and_z_at_300_k_w_per_m_k": [0.822, 0.527, 0.632], "by_temperature_w_per_m_k": {"100 K": 0.308, "150 K": 0.454, "200 K": 0.552, "250 K": 0.616, "300 K": 0.66, "400 K": 0.713, "500 K": 0.742, "600 K": 0.759}, "notes_on_the_results": {"cautions": ["In this cell, halving or doubling the Gaussian changes the value at 100 K by 13%."]}}, "notes_on_the_results": {"remarks": ["1 of the 6 melts ended with crystallites or stacked layers, and is left out.", "The cells that count have small voids, as 4% of their volume lies over 2.5 Å from any atom."]}, "run_times": ["r²SCAN+rVV10 relaxation, perturbation theory and Allen–Feldman sums in our DFT code (103 atoms): 644 s on 16 vCPUs (AMD EPYC)."]}